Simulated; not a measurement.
{"title": "SiH₄(g) + H* → SiH₃* + H₂(g), at a surface C atom at a step's edge on H-covered 4H-SiC(0001) with bilayer steps", "sort": "exchange with a surface group", "process": "epitaxy on 4H-SiC from the vapour, or its doping, pretreatment or contamination", "equation": "SiH₄(g) + H* → SiH₃* + H₂(g)", "surface": "H-covered 4H-SiC(0001) with bilayer steps: the face that ends in Si, with a strip of the top bilayer, four zigzag chains wide, that runs along ⟨11-20⟩ and repeats every eight. The slab is two atomic layers thinner between the strips. The site is at the edge that ends in atoms with one dangling bond each. At the other edge, a top atom of Si is bonded to the lower terrace, and one of C bears two H. The terraces are far narrower than an off-axis wafer's, and only one of the polytype's two sorts of bilayer is on top. Each dangling bond bears H. The site is a surface C atom at a step's edge. In the equation, * marks a group on the surface.", "molecules": ["silane"], "series": [{"series": "exchange with a surface group, as the face changes (reaction: SiH₄(g) + H* → SiH₃* + H₂(g); crystal: 4H-SiC; cover of the other sites: H)", "what_changes": "the face", "here": "(0001) with bilayer steps, at a surface C atom at a step's edge"}, {"series": "exchange with a surface group, as the reaction changes (crystal: 4H-SiC; face: (0001) with bilayer steps; cover of the other sites: H; at a surface C atom at a step's edge)", "what_changes": "the reaction", "here": "SiH₄(g) + H* → SiH₃* + H₂(g)"}], "method": {"slab": "The slab has 6 atomic layers, and was built at the bulk's r²SCAN+rVV10 lattice constants. Its lowest two layers are held, as is the underside's ending of H. The top's reconstruction and cover were chosen, and weren't tested against others. For this record DFT relaxed all but the 96 held atoms of the slab's 224 (Si₈₀C₈₀H₆₄), in a periodic cell of 12.30 by 21.30 Å at 90° (2.62 nm²) that is 25 Å high.", "dft": "Plane-wave PAW DFT in our DFT code, with a cutoff of 510 eV (around which the plane waves fade out), the single k-point (0.25, 0.25), Gaussian smearing of 0.02 eV and a dipole correction. Each gas is one molecule in a box, at the same cutoff. Structures were converged on r²SCAN+rVV10's own forces, to 0.03 eV/Å unless a doubt says otherwise, by our optimiser, in which a learned potential only chooses the next point. Each energy is then a single point with a search for lower electronic states, magnetic ones included. The values in HSE06-D3(BJ), rev-vdW-DF2, RPBE and ωB97M-V are such single points on r²SCAN+rVV10's structures, and not those methods' own minima or saddles. RPBE has no dispersion term, so can put a state that dispersion binds, as it does a large adsorbed molecule, far too high.", "search": "Paths were searched with the potential PET-MAD (PET-MAD-S 1.6, learned from r²SCAN without spin), with D3(BJ) added. From 2 choices of reacting atoms it relaxed 96 poses with the bonds half made, tried to climb from 18 of them to saddles, and drove the bonds from 10 other starts, and found 14 paths, repeats included. The choices were of these sorts: the two bonds swap partners; the molecule's Si atom gives one of its own H atoms to the leaving group, and takes the surface's. 4 of the lowest paths were then tried in DFT. The record gives one that runs downhill from the gas if there is one, and otherwise the lowest, preferring those without side reactions. Each saddle has a negative curvature in DFT, and was followed down on both sides. A lower path, or another reaction altogether, may exist. Any barrier between the gas and the path's start wasn't searched for in DFT.", "clusters": "A value “on a cluster” is the slab's in ωB97M-V, plus the named method's less ωB97M-V's on C3H18Si4, which is cut from each structure around the reacting atoms, with H on its 10 cut bonds. A gas is its own cluster. Those runs are our DFT code's, all-electron and scalar-relativistic, with the functionals in x2c-TZVPPall with added diffuse functions, and with no counterpoise correction. CCSD(T) is on restricted Hartree–Fock orbitals, with a frozen core and frozen natural orbitals, in x2c-TZVPPall, and MP2 adds the step to x2c-QZVPPall with diffuse functions, without extrapolating. Whatever the cluster leaves out, such as most of a molecule's binding by dispersion, stays the hybrid's. As a test of the cut, the change from r²SCAN+rVV10 to ωB97M-V in the reaction energy differs by 0.07 eV between cluster and slab, or 18% of that value.", "zero_point_terms": "They are harmonic, from the vibrations of 12 atoms at and around the reacting bonds, with all the others held. Each is for r²SCAN+rVV10's own states, and needn't suit a method whose value is between others.", "warnings": "The optimiser's points go through the program's interface for dynamics, which can warn of a trajectory's energy whenever the search jumps to an unrelated structure. A real change of electronic state at a given structure shows against its single point, and is then listed as a doubt."}, "known_errors": ["This sort of step hasn't been checked against measurements. Where 17 of our saddles' energies from the gas were set against experiments, mostly for small molecules on silicon and metals, r²SCAN+rVV10 was off by 0.38 eV on average (70% of their mean size), and too low in 16. On the same structures the error was 0.30 eV (55%) in rev-vdW-DF2, 0.28 eV (51%) in RPBE.", "In 94 random steps of this kind, a second search with two to four times the tries found a path more than 0.1 eV lower, or one with no barrier, in 6, where barriers averaged 1.0 eV. Six slower ones hadn't ended, and neither search can find a mechanism that wasn't among its routes.", "On our structures, mostly of non-metals, VASP's single points repeated 133 of r²SCAN+rVV10's barriers to 0.008 eV on average (1% of their mean size), and 159 reaction energies to 0.012 eV (1%). A finer k-mesh moved such values by under 0.01 eV on average (under 1%), and by 0.17 eV at most.", "Energies are electronic ones, extrapolated to no smearing, with no zero-point, thermal or entropy terms and no spin–orbit coupling. They hold for this slab and coverage, and the slab's size wasn't varied for this case."], "doubts": ["Some of these results are doubtful; see the notes after them."], "reacting_bonds": {"site_and_mechanism": "the molecule's Si atom gives one of its own H atoms to the leaving group, and takes the surface's", "bonds_to_form": ["Si225–C30", "Si225–H223", "H227–H226"], "bonds_to_break": ["Si225–H226", "Si225–H227", "C30–H223"]}, "outcome": "One saddle was found on the path.", "values": [{"quantity": "barrier, for a later part of the step", "definition": "The energy of the saddle less that of the adsorbed complex. The path itself starts 2.24 eV above the latter, and no barrier between those two was calculated.", "eV": {"r²SCAN+rVV10": 3.28, "CCSD(T) on a cluster": 3.42, "HSE06-D3(BJ)": 3.31, "rev-vdW-DF2": 3.07, "RPBE": 3.3, "ωB97M-V": 3.51}, "agreement": "The slab's 4 methods with dispersion span 0.44 eV, or 13% of r²SCAN+rVV10's value.", "zero_point_term_to_add_eV": {"r²SCAN+rVV10": -0.21}}, {"quantity": "saddle's energy from the gas, for a later part of the step", "definition": "The energy of the saddle less that of the reactants apart. It's negative where the saddle lies below the gas's level.", "eV": {"r²SCAN+rVV10": 3.09, "CCSD(T) on a cluster": 3.17, "HSE06-D3(BJ)": 3.01, "rev-vdW-DF2": 2.85, "RPBE": 3.4, "ωB97M-V": 3.25}, "agreement": "The slab's 4 methods with dispersion agree on the sign, and span 0.40 eV, or 13% of r²SCAN+rVV10's value. RPBE, without dispersion, has the same sign as r²SCAN+rVV10.", "zero_point_term_to_add_eV": {"r²SCAN+rVV10": -0.19}}, {"quantity": "reverse barrier, for a part of the step", "definition": "The energy of the saddle less that of the path's end.", "eV": {"r²SCAN+rVV10": 2.73, "CCSD(T) on a cluster": 2.87, "HSE06-D3(BJ)": 2.82, "rev-vdW-DF2": 2.53, "RPBE": 2.55, "ωB97M-V": 2.96}, "agreement": "The slab's 4 methods with dispersion span 0.43 eV, or 16% of r²SCAN+rVV10's value.", "zero_point_term_to_add_eV": {"r²SCAN+rVV10": -0.1}}, {"quantity": "largest rise", "definition": "Each method's own largest rise from one state to a later one, between the reactants and the products, among the states that it calculated. In r²SCAN+rVV10 it's from the adsorbed complex to the saddle.", "eV": {"r²SCAN+rVV10": 3.28, "CCSD(T) on a cluster": 3.42, "HSE06-D3(BJ)": 3.31, "rev-vdW-DF2": 3.07, "RPBE": 3.4, "ωB97M-V": 3.51}, "agreement": "The slab's 4 methods with dispersion span 0.44 eV, or 13% of r²SCAN+rVV10's value.", "zero_point_term_to_add_eV": {"r²SCAN+rVV10": -0.21}}, {"quantity": "adsorption energy", "definition": "The energy of the adsorbed complex less that of the reactants apart. It's negative where the gas binds, before it reacts. Only places near the reacting sites were searched.", "eV": {"r²SCAN+rVV10": -0.19, "CCSD(T) on a cluster": -0.25, "HSE06-D3(BJ)": -0.3, "rev-vdW-DF2": -0.21, "RPBE": 0.1, "ωB97M-V": -0.25}, "agreement": "The slab's 4 methods with dispersion agree on the sign, and span 0.11 eV, or 58% of r²SCAN+rVV10's value. RPBE, without dispersion, has the opposite sign to r²SCAN+rVV10.", "zero_point_term_to_add_eV": {"r²SCAN+rVV10": 0.03}}, {"quantity": "reaction energy", "definition": "The energy of the products apart less that of the reactants apart. It's negative where the step releases energy. The surface after was relaxed from this path's end, and may not be in its lowest form.", "eV": {"r²SCAN+rVV10": 0.38, "CCSD(T) on a cluster": 0.33, "HSE06-D3(BJ)": 0.23, "rev-vdW-DF2": 0.35, "RPBE": 0.85, "ωB97M-V": 0.33}, "agreement": "The slab's 4 methods with dispersion agree on the sign, and span 0.15 eV, or 39% of r²SCAN+rVV10's value. RPBE, without dispersion, has the same sign as r²SCAN+rVV10.", "zero_point_term_to_add_eV": {"r²SCAN+rVV10": -0.13}}, {"quantity": "reaction energy before anything leaves", "definition": "The energy of the path's end less that of the reactants apart.", "eV": {"r²SCAN+rVV10": 0.36, "CCSD(T) on a cluster": 0.29, "HSE06-D3(BJ)": 0.19, "rev-vdW-DF2": 0.32, "RPBE": 0.85, "ωB97M-V": 0.29}, "agreement": "The slab's 4 methods with dispersion agree on the sign, and span 0.17 eV, or 47% of r²SCAN+rVV10's value. RPBE, without dispersion, has the same sign as r²SCAN+rVV10.", "zero_point_term_to_add_eV": {"r²SCAN+rVV10": -0.09}}, {"quantity": "desorption energy of what leaves", "definition": "The energy of the products apart less that of the path's end. It includes the surface's relaxation afterwards, and no barrier to it was searched for.", "eV": {"r²SCAN+rVV10": 0.02, "CCSD(T) on a cluster": 0.03, "HSE06-D3(BJ)": 0.04, "rev-vdW-DF2": 0.03, "RPBE": 0.0, "ωB97M-V": 0.03}, "agreement": "The slab's 4 methods with dispersion agree on the sign, and span 0.02 eV.", "zero_point_term_to_add_eV": {"r²SCAN+rVV10": -0.04}}], "notes": ["No rate is given, since the barrier or the vibrations that were calculated don't support one."], "states": {"about": "All of these are r²SCAN+rVV10's, unless a key names another method. An atom's number is its place in the cell, and a bonded neighbour is any atom within about 1.3 times the sum of the covalent radii, which at a saddle can be a mere contact. Energies count from the surface before the step, with any arriving gas far away. An imaginary wavenumber is from DFT's curvature along a direction that the optimiser's model gave, so its size is a lower limit. Stiff vibrations are the harmonic ones above 1300 cm⁻¹, of the atoms around the reacting bonds alone. Bader's charges are left out where their basins were doubtful, and on a slab with covalent bonds between like atoms, where their signs can mislead. Löwdin's are on another scale, and are too positive by the electrons that their orbitals miss, as their mean shows. A slab's gap and edges are those of the whole thin slab at its k-points, surface states and underside included, so they aren't the material's own. Those points omit Γ, so they can overstate even the slab's gap, and serve only to compare states. Where a molecule has no bound empty level, its LUMO is a state of its box. The dipole is the whole cell's, and is positive where its positive end is on top.", "in_order": [{"state": "the surface before the step", "is": "a minimum", "lengths_Å": {"C30–H223": 1.1}, "stiff_vibrations_per_cm": [2171, 2179, 3013], "bonded_neighbours_Å": {"C30": "H223 1.10, Si14 1.87, Si15 1.87, Si46 1.88", "H223": "C30 1.10"}, "loewdin_charges_e": {"C30": -0.95, "H223": 0.21, "mean of all atoms": 0.04}, "gap_eV": {"r²SCAN+rVV10": 3.36, "HSE06-D3(BJ)": 3.98}, "band_edges_from_the_vacuum_eV": {"r²SCAN+rVV10": {"highest_filled": -5.94, "lowest_empty": -2.58}, "HSE06-D3(BJ)": {"highest_filled": -6.33, "lowest_empty": -2.34}}, "dipole_e_Å": -2.38}, {"state": "the arriving gas", "is": "a molecule of SiH₄", "lengths_Å": {"H227–H226": 2.42, "Si225–H226": 1.48, "Si225–H227": 1.48}, "stiff_vibrations_per_cm": [2237, 2242, 2243, 2244], "bonded_neighbours_Å": {"Si225": "H228 1.48, H227 1.48, H226 1.48, H229 1.48", "H226": "Si225 1.48", "H227": "Si225 1.48"}, "loewdin_charges_e": {"Si225": 0.56, "H226": -0.08, "H227": -0.08, "mean of all atoms": 0.05}, "homo_lumo_gap_eV": {"r²SCAN+rVV10": 8.81, "HSE06-D3(BJ)": 9.0}}, {"state": "the adsorbed complex", "is": "a minimum off the path, the lowest that was found with the gas whole, which may lie at another site", "energy_eV": -0.19, "lengths_Å": {"H227–H226": 2.41, "Si225–H226": 1.48, "Si225–H227": 1.48, "Si225–H213": 3.0, "H227–H224": 2.38}, "stiff_vibrations_per_cm": [2170, 2178, 2225, 2227, 2241, 2246, 3013], "bonded_neighbours_Å": {"H213": "Si51 1.49", "H224": "C31 1.10", "Si225": "H228 1.48, H229 1.48, H226 1.48, H227 1.48", "H226": "Si225 1.48", "H227": "Si225 1.48"}, "loewdin_charges_e": {"H213": -0.13, "H224": 0.21, "Si225": 0.54, "H226": -0.09, "H227": -0.1, "mean of all atoms": 0.04}, "gap_eV": {"r²SCAN+rVV10": 3.36, "HSE06-D3(BJ)": 3.98}, "dipole_e_Å": -2.36}, {"state": "the path's start", "is": "a minimum", "energy_eV": 2.05, "lengths_Å": {"Si225–C30": 3.61, "Si225–H223": 2.65, "H227–H226": 0.84, "Si225–H226": 1.79, "Si225–H227": 1.7, "C30–H223": 1.1}}, {"state": "the saddle", "is": "a saddle", "energy_eV": 3.09, "lengths_Å": {"Si225–C30": 2.34, "Si225–H223": 1.52, "H227–H226": 0.74, "Si225–H226": 3.22, "Si225–H227": 3.09, "C30–H223": 1.57}, "angles_deg": {"H226–Si225–C30": 154, "H227–Si225–C30": 167, "H223–C30–Si225": 40, "H226–Si225–H223": 164, "H227–Si225–H223": 151, "C30–H223–Si225": 99, "Si225–H226–H227": 73, "Si225–H227–H226": 93}, "imaginary_wavenumber_per_cm": 1119, "stiff_vibrations_per_cm": [2051, 2186, 2191, 2214, 2233, 4398], "bonded_neighbours_Å": {"C30": "Si15 1.88, Si14 1.88, Si46 1.92, Si225 2.34", "H223": "Si225 1.52", "Si225": "H228 1.48, H229 1.48, H223 1.52, C30 2.34", "H226": "H227 0.74", "H227": "H226 0.74"}, "loewdin_charges_e": {"C30": -0.85, "H223": 0.07, "Si225": 0.32, "H226": 0.04, "H227": 0.04, "mean of all atoms": 0.04}, "gap_eV": {"r²SCAN+rVV10": 2.87, "HSE06-D3(BJ)": 3.41}, "dipole_e_Å": -2.35}, {"state": "the path's end", "is": "a minimum", "energy_eV": 0.36, "lengths_Å": {"Si225–C30": 1.91, "Si225–H223": 1.47, "H227–H226": 0.74, "Si225–H226": 3.4, "Si225–H227": 3.39, "C30–H223": 2.93}, "stiff_vibrations_per_cm": [2169, 2188, 2207, 2215, 2291, 4413], "bonded_neighbours_Å": {"C30": "Si15 1.89, Si14 1.90, Si225 1.91, Si46 1.92", "H223": "Si225 1.47", "Si225": "H223 1.47, H229 1.48, H228 1.49, C30 1.91", "H226": "H227 0.74", "H227": "H226 0.74"}, "loewdin_charges_e": {"C30": -0.99, "H223": -0.09, "Si225": 0.67, "H226": 0.04, "H227": 0.04, "mean of all atoms": 0.04}, "gap_eV": {"r²SCAN+rVV10": 3.35, "HSE06-D3(BJ)": 3.98}, "dipole_e_Å": -2.42}, {"state": "the surface after the step", "is": "a minimum", "lengths_Å": {"Si225–C30": 1.91, "Si225–H223": 1.47, "C30–H223": 2.93}, "stiff_vibrations_per_cm": [2170, 2188, 2204, 2210, 2289], "bonded_neighbours_Å": {"C30": "Si15 1.89, Si14 1.90, Si225 1.91, Si46 1.92", "H223": "Si225 1.47", "Si225": "H223 1.47, H229 1.49, H228 1.49, C30 1.91"}, "loewdin_charges_e": {"C30": -0.99, "H223": -0.09, "Si225": 0.68, "mean of all atoms": 0.04}, "gap_eV": {"r²SCAN+rVV10": 3.35, "HSE06-D3(BJ)": 3.97}, "band_edges_from_the_vacuum_eV": {"r²SCAN+rVV10": {"highest_filled": -5.98, "lowest_empty": -2.63}, "HSE06-D3(BJ)": {"highest_filled": -6.36, "lowest_empty": -2.39}}, "dipole_e_Å": -2.43}, {"state": "the leaving gas", "is": "a molecule of H₂", "lengths_Å": {"H227–H226": 0.74}, "stiff_vibrations_per_cm": [4427], "bonded_neighbours_Å": {"H226": "H227 0.74", "H227": "H226 0.74"}, "loewdin_charges_e": {"H226": 0.04, "H227": 0.04, "mean of all atoms": 0.04}, "homo_lumo_gap_eV": {"r²SCAN+rVV10": 10.91, "HSE06-D3(BJ)": 11.49}}]}, "structures": {"about": "Positions in Å of the reacting groups and the atoms that hold them, with the vacuum along +z. The slab is periodic in its plane, so two bonded atoms may be printed a cell apart. The minima and saddles are r²SCAN+rVV10's.", "the path's start": "Si14 3.07 8.77 12.75; Si15 6.15 8.77 12.75; C30 4.61 9.63 12.12; Si46 4.61 9.74 10.24; H223 4.60 10.66 12.51; Si225 4.88 12.13 14.71; H226 5.67 12.47 16.27; H227 5.24 13.14 16.03; H228 6.34 11.83 14.46; H229 4.64 10.94 15.61", "the saddle": "Si14 3.07 8.74 12.77; Si15 6.16 8.76 12.77; C30 4.61 9.65 12.20; Si46 4.62 9.76 10.28; H223 4.20 11.16 12.41; Si225 4.79 11.36 13.80; H226 5.54 12.57 16.69; H227 5.39 13.15 16.25; H228 6.27 11.30 13.88; H229 4.24 10.46 14.85", "the path's end": "Si14 3.08 8.74 12.76; Si15 6.16 8.74 12.76; C30 4.62 9.70 12.21; Si46 4.62 9.78 10.30; H223 4.42 12.52 12.99; Si225 4.72 11.16 13.45; H226 4.88 13.06 16.26; H227 4.69 13.61 15.79; H228 6.08 11.21 14.04; H229 3.77 10.86 14.55"}, "notes_on_the_results": {"doubts": ["The path's start lies 2.24 eV above the adsorbed complex. No path up to it was converged, so a higher saddle may lie there. Or a much easier way may start from that complex.", "At the path's start Si225–H226 parted already. No saddle was located for that, and one may lie higher."]}, "run_times": ["relaxations with the learned potential PET-MAD and D3(BJ) (224 atoms): 48 s on 8 vCPUs (AMD EPYC).", "search for the step's paths with the learned potential PET-MAD and D3(BJ) (229 atoms): 7,730 s on 16 vCPUs (AMD EPYC).", "r²SCAN+rVV10 relaxation in our DFT code, with the learned potential PET-MAD choosing the steps, 4 runs (224 to 229 atoms): 71 to 194 s each on 16 vCPUs (AMD EPYC).", "r²SCAN+rVV10 single point in our DFT code, with a search for lower electronic states, 7 runs (224 to 229 atoms): 138 to 347 s each on 16 vCPUs (AMD EPYC).", "r²SCAN+rVV10 relaxation of a molecule in our DFT code, with the learned potential PET-MAD choosing the steps, 2 runs (2 to 5 atoms): 12 to 19 s each on 8 vCPUs (AMD EPYC).", "r²SCAN+rVV10 single point of a molecule in our DFT code, with a search for lower electronic states, 2 runs (2 to 5 atoms): 16 to 20 s each on 8 vCPUs (AMD EPYC).", "r²SCAN+rVV10 search for saddles and their ends in our DFT code, with the learned potential PET-MAD choosing the steps (229 atoms): 1,675 s on 16 vCPUs (AMD EPYC).", "rev-vdW-DF2 single point of a molecule in our DFT code, with a search for lower electronic states, 2 runs (2 to 5 atoms): 10 to 24 s each on 8 vCPUs (AMD EPYC, Intel Xeon).", "RPBE single point of a molecule in our DFT code, with a search for lower electronic states, 2 runs (2 to 5 atoms): 6 to 12 s each on 8 vCPUs (AMD EPYC, Intel Xeon).", "HSE06-D3(BJ) single point of a molecule in our DFT code, with a search for lower electronic states, 2 runs (2 to 5 atoms): 15 to 22 s each on 8 vCPUs (AMD EPYC, Intel Xeon).", "ωB97M-V single point of a molecule in our DFT code, with a search for lower electronic states, 2 runs (2 to 5 atoms): 37 to 68 s each on 8 vCPUs (AMD EPYC, Intel Xeon).", "rev-vdW-DF2 single point in our DFT code, with a search for lower electronic states (224 atoms): 91 s on 16 vCPUs (AMD EPYC).", "RPBE single point in our DFT code, with a search for lower electronic states (224 atoms): 113 s on 16 vCPUs (AMD EPYC).", "HSE06-D3(BJ) single point in our DFT code, with a search for lower electronic states (224 atoms): 23 s on one H200.", "ωB97M-V single point in our DFT code, with a search for lower electronic states (224 atoms): 84 s on one H200.", "rev-vdW-DF2 single points on 4 structures in our DFT code, with a search for lower electronic states (229 atoms): 409 s on 16 vCPUs (AMD EPYC).", "RPBE single points on 4 structures in our DFT code, with a search for lower electronic states (229 atoms): 276 s on 16 vCPUs (AMD EPYC).", "HSE06-D3(BJ) single points on 4 structures in our DFT code, with a search for lower electronic states (229 atoms): 91 s on one H200.", "ωB97M-V single points on 4 structures in our DFT code, with a search for lower electronic states (229 atoms): 319 s on one H200.", "r²SCAN+rVV10 force constants by finite differences in our DFT code, 5 runs (224 to 229 atoms): 567 to 1,360 s each on 16 vCPUs (AMD EPYC).", "r²SCAN+rVV10 force constants by finite differences in our DFT code, 2 runs (2 to 5 atoms): 48 to 53 s each on 8 vCPUs (AMD EPYC, Intel Xeon).", "single points of a molecule or a capped cluster in HSE06-D3(BJ), ωB97M-V, r²SCAN+rVV10, in a triple-zeta basis, in our DFT code, 7 runs (2 to 25 atoms): 3 to 38 s each on 8 vCPUs (AMD EPYC, Intel Xeon).", "CCSD(T) of a molecule or a capped cluster in a triple-zeta basis, with MP2 in a quadruple-zeta one, in our DFT code, 5 runs (20 to 25 atoms): 71 to 227 s each on 16 vCPUs (AMD EPYC).", "CCSD(T) of a molecule or a capped cluster in a triple-zeta basis, with MP2 in a quadruple-zeta one, in our DFT code, 2 runs (2 to 5 atoms): 3 to 4 s each on 8 vCPUs (AMD EPYC)."]}